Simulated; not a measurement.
{"formula": "Pr2Pd2Cd", "space_group": "P4/mbm", "property": "orbital make-up of the electronic states", "method": {"name": "r²SCAN, with Löwdin's projections of the states", "program": "our DFT code", "known_error": "In our tests on 61 crystals, our DFT code and VASP agreed within 0.05 eV on a centre and 1 point on a share nine times in ten, but another choice of orbitals often changes a share by 10 to 60% of itself, and typically moves a centre by 0.1 eV, or by 0.3 for an early metal's d and 0.7 for a metal's p."}, "notes": ["Our DFT code projects the states on free atoms' orbitals, made orthogonal by Löwdin's method, and our own script averages over energy, so counts and shares are approximate.", "A shell's centre is the mean energy of the middle 80% of its filled states, over all its element's atoms, and its marks are the means around their 10% and 90% points. Its count includes its share of the bonds, so a formally empty shell has one too.", "In our tests against measurement (in arXiv:1505.05245 and arXiv:2007.11150), r²SCAN put the d states of Zn and Cd 1.6 to 3.2 eV too high.", "Energies are from the Fermi level, and states are counted down to −12 eV, or −17 for Pr 5d and Cd 4d. A shell may have gaps between its marks, so its centre is a mean and needn't be a level. Weight in a distant band can pull a mark far out, and the centre too.", "Densities of states are of both spins, and are converged to about 5%, except beside narrow peaks and in dips. Those at the Fermi level are averaged over about 0.1 eV, so beside a steep edge they take in its tail.", "The rest of the states lies in shells that aren't named, such as most elements' outer s, or in no orbital, as between the atoms. Most metals' empty p shells aren't projected on, so their neighbours' counts and shares take in part of that weight.", "The d shell of Pr is wide enough to take in part of the neighbours' states, so its weight in the filled states and at the Fermi level can be too high.", "The remaining notes are on the crystal's structure and ground state.", "Pr is calculated as trivalent, with its 4f electrons held in the core, so their moment and levels are left out. Its PAW file is pslibrary's, regenerated with an added f projector that was set by agreement with VASP."], "structure": {"cell": {"a": 7.825, "c": 3.936}, "sites": [["Pr", "4g", 0.1749, 0.6749, 0], ["Pd", "4h", 0.3733, 0.8733, 0.5], ["Cd", "2b", 0, 0, 0.5]], "relaxed_in": "r²SCAN", "starting_structure": "a calculated one from the Materials Project"}, "values": {"filled_shells": {"Pr 5d": {"electrons_per_atom": 2.3, "centre_eV": -2.16, "lower_mark_eV": -4.3, "upper_mark_eV": -0.2}, "Pd 4d": {"electrons_per_atom": 9.3, "centre_eV": -3.25, "lower_mark_eV": -4.1, "upper_mark_eV": -2.3}, "Cd 4d": {"electrons_per_atom": 9.9, "centre_eV": -8.83, "lower_mark_eV": -8.9, "upper_mark_eV": -8.8}}, "states_at_the_fermi_level_per_eV_per_atom": 0.6, "mean_states_per_eV_per_atom_in_ranges_from_the_fermi_level": {"−1.5 to 0 eV": 0.5, "−0.3 to 0 eV": 0.6, "0 to 0.3 eV": 0.63, "0 to 1.5 eV": 0.71}, "shares_at_the_fermi_level_percent": {"Pr 5d": 66, "Pd 4d": 7, "the rest": 26}, "states_at_the_fermi_level_per_eV_per_atom_of_its_element": {"Pr 5d": 0.99, "Pd 4d": 0.11, "Cd 4d": 0.007}}, "ground_state": {"method": "r²SCAN", "program": "our DFT code", "energy_above_hull_meV_per_atom": 0, "magnetic_order_without_4f_moments": "none"}, "notes_on_the_results": {"notes": ["Within 1.5 eV of the Fermi level the density of states, per eV and atom and averaged over about 0.1 eV, is highest (0.89) at +0.80 eV. Within 1.5 eV of the Fermi level it is lowest (0.26) at the lower end of that range."]}, "run_times": {"this_property": ["Our DFT code, r²SCAN single point with density of states (10 atoms, 225 k-points, 1,377-point k-mesh for the density of states): 26 s on 16 vCPUs (AMD EPYC)."]}}